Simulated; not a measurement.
{"formula": "WMoFeB2", "space_group": "Imm2", "property": "relaxed structure and formation energy", "method": {"name": "r²SCAN", "program": "dft", "known_error": "On magnetic metals in our tests, it missed measured formation enthalpies by 0.08 eV per atom and volumes by 2% on average. Its competing phases and elements may have used one too. Put on one zero, their energies agreed within 0.13 meV per atom in nine of ten, but about one magnetic run in fifty ended in another state."}, "notes": ["A learned potential took the relaxation's first steps, and DFT finished it. No distortion of lower symmetry was looked for, except any that an order of spins or orbitals brings, so the crystal may be unstable against one.", "The values with spin–orbit coupling rest on a further run, with no atom moved and the spins started along c. All the others leave it out.", "The hull is built from a list of measured and predicted phases of these elements, in the same method. Most of those were relaxed by a learned potential and then loosely by DFT, which in a few left the potential's cell as it was.", "In our tests the cohesive energies of 22 transition metals missed by 0.4 eV per atom on average, and a compound carries its elements' errors in proportion.", "The states at the Fermi level are averaged over about 0.1 eV.", "Our list of phases has no other structure of this formula, so none was compared.", "r²SCAN puts the magnetic metals Cr, Fe and Co too low in energy beside many of their compounds, so one that has been made can seem unstable, most of all where that element is among its competing phases. In our tests, the formation energies of CoSb, Co₂P, Zr₂Co, HfCo₂, FeGe, FeSi and Cr₃Si lay about 0.1 to 0.2 eV per atom above measured ones, but those of Pt's alloys with Cr or Fe (CrPt₃, FePt, FePt₃ and Fe₃Pt) lay about as far below.", "r²SCAN can give a metal moments that are too large, or that the real one lacks, and can choose the wrong order."], "caution": "Some of these results are doubtful; see the notes after them.", "values": {"formation_energy_eV_per_atom": -0.389, "energy_above_hull_meV_per_atom": 26, "cohesive_energy_eV_per_atom": 6.52, "band_gap_eV": 0.0, "states_at_fermi_level_per_eV_per_atom": 0.39, "unenhanced_sommerfeld_coefficient_mJ_per_K2_per_mol_of_atoms": 0.92, "density_g_per_cm3": 11.47, "volume_Å3_per_atom": 10.35, "magnetic_order": "antiferromagnetic", "kind_of_order_is_decided_in_this_method": true, "net_moment_μB_per_formula_unit": 0.0, "formation_energy_with_spin_orbit_eV_per_atom": -0.38, "band_gap_with_spin_orbit_eV": 0.0, "states_at_fermi_level_with_spin_orbit_per_eV_per_atom": 0.39, "dimensions_of_bonding": 3, "is_polar": true, "nearest_neighbours_Å": {"B–B": 1.82, "Fe–B": 2.1, "Mo–B": 2.32, "W–B": 2.32}, "neighbours": {"W": "6 B (4 at 2.32 and 2 at 2.54 Å), 4 Fe (2 at 2.63 and 2 at 2.74 Å), 5 Mo (4 at 2.88 and 1 at 2.90 Å) and 2 W at 3.12 Å", "Mo": "6 B (4 at 2.32 and 2 at 2.55 Å), 4 Fe (2 at 2.64 and 2 at 2.74 Å), 5 W (4 at 2.88 and 1 at 2.90 Å) and 2 Mo at 3.12 Å", "Fe": "4 B at 2.10 Å, 4 W (2 at 2.63 and 2 at 2.74 Å) and 4 Mo (2 at 2.64 and 2 at 2.74 Å)", "B": "1 B at 1.82 Å, 2 Fe at 2.10 Å, 3 Mo (2 at 2.32 and 1 at 2.55 Å) and 3 W (2 at 2.32 and 1 at 2.54 Å)"}, "shortest_distances_of_other_pairs_Å": {"Fe–Fe": 3.12}, "lowest_mixture_of_other_formulas": [{"formula": "Mo2FeB2", "space_group": "P4/mbm", "share_of_atoms": 0.5, "formation_energy_eV_per_atom": -0.451, "structure_is_from": "the Materials Project"}, {"formula": "W2FeB2", "space_group": "P4/mbm", "share_of_atoms": 0.5, "formation_energy_eV_per_atom": -0.378, "structure_is_from": "the Materials Project"}], "energy_above_that_mixture_meV_per_atom": 26}, "structure": {"cell": {"a": 3.12, "b": 4.643, "c": 7.141}, "sites": [["W", "2a", 0, 0, 0], ["Mo", "2a", 0, 0, 0.4066], ["Fe", "2b", 0, 0.5, 0.204], ["B", "4d", 0, 0.3035, 0.7036]], "relaxed_in": "r²SCAN", "before_relaxation": {"source": "a calculated one from the Open Quantum Materials Database", "space_group": "Imm2", "cell": {"a": 3.154, "b": 4.593, "c": 7.155}, "sites": [["W", "2a", 0, 0, 0], ["Mo", "2a", 0, 0, 0.4055], ["Fe", "2b", 0, 0.5, 0.2031], ["B", "4d", 0, 0.296, 0.7029]]}}, "notes_on_the_results": {"notes": ["The formation energy is relative to bcc W, bcc Mo, ferromagnetic bcc Fe and α-rhombohedral B.", "In its magnetic order, a distortion strains the crystal by up to 0.3% and shifts atoms by up to 0.01 Å, which is averaged out in the structure that is given."]}, "run_times": {"relaxation_and_ground_state": ["The learned potential PET-OMat, first guess at the structure, which DFT may not use (5 atoms): 10 s on 4 vCPUs (AMD EPYC).", "r²SCAN single point, 10 runs: from 9 s (5 atoms, 864 k-points, light settings) to 46 s (5 atoms, 2,048 k-points, spin-polarised) on 4 vCPUs (AMD EPYC), summing to 3.7 min.", "r²SCAN single point, 13 runs (spin-polarised): from 15 s (10 atoms, 576 k-points, light settings) to 57 s (20 atoms, 512 k-points, light settings) on 16 vCPUs (AMD EPYC), summing to 5.9 min.", "r²SCAN relaxation, 7 runs (spin-polarised): from 13 s (5 atoms, 768 k-points, 6 steps) to 30 s (20 atoms, 192 k-points, 6 steps) on 16 vCPUs, summing to 2.3 min.", "r²SCAN single point with band energies (10 atoms, 1,024 k-points, bands at 571 k-points, spin-polarised): 71 s on 16 vCPUs (AMD EPYC).", "r²SCAN single point with density of states (10 atoms, 240 k-points, 1,920-point k-mesh for the density of states, spin-polarised): 36 s on 16 vCPUs (AMD EPYC).", "r²SCAN+SOC single point with density of states (10 atoms, 240 k-points, 1,920-point k-mesh for the density of states): 4.9 min on 16 vCPUs (AMD EPYC).", "Together these used 4.2 vCPU-hours."]}}